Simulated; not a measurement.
{"formula": "Na2AgBr3", "space_group": "Immm", "property": "effective masses", "method": {"name": "r²SCAN+rVV10 without spin–orbit coupling or phonons, as the bare bands' conductivity masses, averaged over each edge's carriers at 300 K", "program": "The DFT code and BoltzTraP2 26.3.1", "known_error": "In our tests against HSE06 with spin–orbit coupling, r²SCAN's mean masses were 8% off for the electrons of 12 semiconductors and 13% off for the holes of nine, which were mostly too light."}, "notes": ["A carrier's mass is the harmonic mean over directions.", "The distance to the next band is the least at one k-point, among the states within 0.1 eV of the edge.", "Coordinates of k are in the reciprocal axes of the conventional cell.", "The remaining notes are on the crystal's structure and ground state.", "r²SCAN+rVV10 puts Cu's and Ag's filled d levels too high, so such a compound's gap is typically 1 to 2 eV too narrow, and can close."], "values": {"electron_mass_mₑ": 0.32, "electron_masses_by_direction_mₑ": {"along a": 0.3, "along b": 0.32, "along c": 0.34}, "electron_density_of_states_mass_mₑ": 0.31, "effective_density_of_conduction_states_at_300_K_per_cm3": 4.4e+18, "conduction_bottom_at": "Γ", "distance_to_the_next_conduction_band_eV": 2.93, "hole_mass_mₑ": 1.4, "hole_masses_by_direction_mₑ": {"along b": 0.49, "along a": 11, "along c": 22}, "hole_density_of_states_mass_mₑ": 7.4, "effective_density_of_valence_states_at_300_K_per_cm3": 5.1e+20, "valence_top_at": "near k = (0.21, 0.5, 0.49)", "distance_to_the_next_valence_band_eV": 0.23}, "structure": {"cell": {"a": 4.144, "b": 5.838, "c": 12.333}, "sites": [["Na", "4i", 0, 0, 0.3339], ["Ag", "2a", 0, 0, 0], ["Br", "2d", 0.5, 0, 0.5], ["Br", "4j", 0.5, 0, 0.1632]], "relaxed_in": "r²SCAN+rVV10", "starting_structure": "a calculated one from the Alexandria database"}, "ground_state": {"method": "r²SCAN+rVV10", "program": "dft", "energy_above_hull_meV_per_atom": 10, "magnetic_order": "none"}, "run_times": {"this_property": ["r²SCAN+rVV10 single point with band energies, 3 runs (6 atoms, 64 k-points): from 7 s (bands at 33 k-points) to 11 s (bands at 66 k-points) on 4 vCPUs (Intel Xeon), summing to 25 s.", "r²SCAN+rVV10 single point with band energies, 4 runs (6 atoms, 64 k-points): from 8 s to 12 s (both of those: bands at 320 k-points) on 16 vCPUs (Intel Xeon), summing to 39 s.", "BoltzTraP2, band interpolation and Boltzmann transport (6 atoms, 3 bands, 612 irreducible k-points): 26 s on 4 vCPUs (AMD EPYC).", "Together these used 14 vCPU-minutes."]}}